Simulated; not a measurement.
{"material": "amorphous Sb₂₇S₇₃", "nominal_atomic_percent": {"S": 73.0, "Sb": 27.0}, "how_its_cells_were_made": "A learned potential (a NEP) cooled 6 melts of about 100 atoms (starting temperature 1200 K) at 0.7 to 2.1 K/ps, under 0.3 GPa, and another, PET-MAD, annealed them. VASP, in r²SCAN+rVV10 without spin, then relaxed each glass's atoms and volume at 0 K. The melts were cooled under a load, which was chosen to bring six trial glasses near their measured densities. So fast a quench leaves more disorder than a real glass has, and the composition may really crystallise or unmix.", "cell": "Number 4 of 5. One cell's values scatter about the glass's.", "atoms_in_the_cell": {"S": 75, "Sb": 28}, "structure": {"method": "A learned potential's quench, last relaxed in r²SCAN+rVV10 by our DFT code.", "cubic_cell_side_angstrom": 14.059, "positions_angstrom": {"S": [[8.02, 2.96, 12.42], [9.89, 9.89, 12.84], [3.47, 10.72, 0.99], [13.28, 14.03, 7.87], [9.52, 1.51, 0.96], [4.17, 5.84, 13.69], [0.43, 11.76, 11.1], [10.6, 0.11, 6.22], [4.76, 11.0, 3.89], [4.34, 0.26, 2.12], [1.46, 4.91, 3.07], [2.74, 7.33, 13.92], [2.75, 4.42, 4.6], [13.99, 2.98, 9.71], [7.54, 13.74, 3.51], [8.16, 4.65, 13.61], [6.52, 2.81, 2.19], [6.22, 2.11, 12.61], [5.55, 12.88, 6.3], [3.63, 4.17, 0.58], [10.2, 7.3, 3.18], [8.54, 0.13, 10.83], [3.83, 4.01, 10.48], [3.7, 6.19, 5.13], [9.01, 7.18, 4.69], [12.05, 4.28, 13.53], [3.64, 11.29, 9.8], [9.74, 13.32, 9.43], [7.31, 10.89, 10.19], [9.38, 12.54, 6.4], [1.9, 5.63, 8.36], [8.47, 2.53, 7.42], [13.69, 5.41, 3.89], [12.54, 7.81, 0.33], [3.5, 12.91, 6.64], [7.02, 6.39, 2.18], [1.68, 12.19, 12.71], [4.87, 2.35, 10.59], [7.08, 6.6, 4.09], [12.51, 7.67, 6.72], [12.17, 11.15, 9.05], [13.69, 9.29, 13.55], [3.21, 9.05, 7.18], [1.89, 1.46, 13.99], [6.57, 7.32, 7.14], [9.85, 11.33, 4.77], [11.65, 13.92, 3.04], [6.92, 4.6, 9.49], [0.65, 1.47, 1.58], [2.35, 2.0, 7.47], [2.09, 3.36, 13.36], [11.06, 8.01, 8.12], [3.66, 0.83, 11.16], [8.35, 9.79, 2.0], [6.46, 2.2, 7.14], [0.56, 8.69, 9.19], [12.86, 13.03, 0.04], [5.75, 3.82, 6.12], [13.08, 5.99, 10.59], [4.65, 7.65, 10.22], [0.6, 6.43, 11.84], [12.38, 0.77, 11.41], [1.29, 12.76, 3.57], [10.33, 4.31, 10.15], [7.29, 11.26, 1.08], [13.93, 1.76, 4.86], [8.55, 7.59, 10.22], [5.3, 12.3, 12.69], [6.67, 8.65, 13.12], [1.27, 8.9, 2.94], [8.87, 13.3, 12.64], [13.15, 9.49, 5.99], [12.27, 10.5, 2.65], [11.15, 3.65, 5.62], [5.91, 10.98, 5.59]], "Sb": [[5.49, 12.81, 10.22], [7.16, 0.55, 1.19], [12.49, 3.2, 3.58], [5.55, 0.97, 4.04], [11.51, 1.15, 9.13], [1.78, 7.18, 6.49], [2.51, 11.2, 5.05], [3.52, 10.52, 12.33], [3.48, 8.49, 1.97], [1.1, 0.83, 9.29], [10.95, 5.84, 11.96], [10.97, 12.28, 1.35], [8.96, 5.74, 8.61], [12.15, 12.42, 11.78], [0.23, 10.76, 7.92], [2.01, 1.08, 3.62], [8.87, 3.64, 1.86], [8.85, 8.16, 0.18], [7.7, 11.01, 12.59], [13.94, 5.71, 0.06], [0.6, 3.72, 7.43], [12.38, 8.84, 10.15], [12.23, 12.12, 4.6], [5.43, 9.16, 8.42], [9.36, 2.05, 5.14], [6.61, 6.56, 11.31], [5.1, 5.46, 7.98], [0.61, 10.79, 1.31]]}}, "density": {"method": "The volume that VASP's r²SCAN+rVV10 gave after the learned potential's quench.", "known_error": "It was about 4% under the measured density in 32 chalcogenide glasses and films.", "g_per_cm3": 3.47}, "thermal_conductivity": {"method": "Calculated by the harmonic theory of Allen and Feldman, in r²SCAN+rVV10 without spin, by our plane-wave PAW DFT code. That relaxed the cell's atoms again at its volume, to 0.003 eV/Å, and found its force constants by perturbation theory, at 300 eV and Γ. They were interpolated to 4×4×4 wavevectors. The long-ranged forces of the Born charges are left out in this cell, where the filled and empty levels at that k-point, which may be a defect's, lie within 0.5 eV, and the levels there are smeared by 0.05 eV. A mode's diffusivity sums its couplings to the others by the heat flux, and we gave that sum's delta function a Gaussian's standard deviation of 0.5 meV, which is four spacings of the lower half of the modes. The modes have Bose–Einstein statistics, and the structure is frozen at every temperature. Anharmonicity, the long free paths of sound waves, any electrons' heat and a film's interfaces are left out.", "known_error": "It usually reads low, and it failed its check on changes. For about 35 chalcogenide glasses and films at room temperature, it gave a median of about 0.75 of the measured value, and 0.6 to 1.15 for eight in ten. Most bulk selenides read about 0.7, as did Ge₂Sb₂Te₅, the best-measured film, while one laboratory's films and two Te-rich glasses mostly read high. It followed the changes among bulk Ge–Ga–Se glasses, but among like tellurides it did worse than assuming none. Other temperatures are unchecked, and many such glasses soften or crystallise below 600 K.", "cautions": ["Some of these results are doubtful; see the notes after them."], "at_300_k_w_per_m_k": 0.16, "along_x_y_and_z_at_300_k_w_per_m_k": [0.167, 0.159, 0.152], "by_temperature_w_per_m_k": {"100 K": 0.138, "150 K": 0.149, "200 K": 0.155, "250 K": 0.158, "300 K": 0.16, "400 K": 0.161, "500 K": 0.162, "600 K": 0.163}, "notes_on_the_results": {"cautions": ["In this cell, some interpolated modes away from Γ are imaginary, and are left out."]}}, "notes_on_the_results": {"remarks": ["1 of the 6 melts showed Bragg peaks at first, and ended amorphous only when cooled again, faster.", "One melt gave no relaxation. The relaxation stalled."]}, "run_times": ["r²SCAN+rVV10 relaxation, perturbation theory and Allen–Feldman sums in our DFT code (103 atoms): 501 s on 16 vCPUs (AMD EPYC)."]}